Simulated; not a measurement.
{"formula": "Rb2CaCuF6", "space_group": "P4/mmm", "property": "relaxed structure and formation energy", "method": {"name": "r²SCAN", "program": "dft", "known_error": "On oxides and halides in our tests, it missed measured formation enthalpies by 0.07 eV per atom and volumes by 1% on average. Its competing phases and elements may have used any of our builds. Put on one zero, their energies agreed within 0.13 meV per atom in nine of ten, but about one magnetic run in fifty ended in another state."}, "notes": ["A learned potential took the relaxation's first steps, and DFT finished it. No distortion of lower symmetry was looked for, except any that an order of spins or orbitals brings, so the crystal may be unstable against one.", "The hull is built from a list of measured and predicted phases of these elements, in the same method. Most of those were relaxed by a learned potential and then loosely by DFT, which in a few left the potential's cell as it was.", "In our tests the cohesive energies of 22 transition metals missed by 0.4 eV per atom on average, and a compound carries its elements' errors in proportion.", "A label such as F1 counts that element's sites, in the structure's order.", "The formation energy is relative to bcc Rb, fcc Ca, fcc Cu and F₂ molecules.", "Our list of phases has no other structure of this formula, so none was compared.", "Its gap is called direct or indirect in the zone of the magnetic cell, which is twice as large as the crystal's primitive cell and folds its bands.", "r²SCAN can choose the wrong magnetic order, or give one to a crystal that really has none."], "caution": "Some of these results are doubtful; see the notes after them.", "values": {"formation_energy_eV_per_atom": -3.028, "energy_above_hull_meV_per_atom": 29, "cohesive_energy_eV_per_atom": 4.3, "band_gap_eV": 0.88, "gap_is_direct": true, "least_direct_gap_eV": 0.88, "density_g_per_cm3": 4.15, "volume_Å3_per_atom": 15.54, "magnetic_order": "antiferromagnetic", "kind_of_order_is_decided_in_this_method": false, "net_moment_μB_per_formula_unit": 0.0, "dimensions_of_bonding": 3, "is_polar": false, "nearest_neighbours_Å": {"Cu–F": 1.95, "Ca–F": 2.22, "Rb–F": 2.95}, "neighbours": {"Rb": "12 F (4 at 2.95 and 8 at 3.06 Å) [RbF₁₂ cuboctahedron]", "Ca": "6 F (4 at 2.22 and 2 at 2.24 Å) [CaF₆ octahedron]", "Cu": "6 F (4 at 1.95 and 2 at 2.24 Å) [CuF₆ octahedron, uneven bonds]", "F1": "2 Ca at 2.24 Å (180° apart) and 4 Rb at 2.95 Å", "F2": "2 Cu at 2.24 Å (180° apart) and 4 Rb at 2.95 Å", "F3": "1 Cu at 1.95 Å, 1 Ca at 2.22 Å and 4 Rb at 3.06 Å"}, "shortest_distances_of_other_pairs_Å": {"Rb–Ca": 3.7, "Rb–Cu": 3.7}, "lowest_mixture_of_other_formulas": [{"formula": "Rb2CuF4", "space_group": "Cmce", "share_of_atoms": 0.7, "formation_energy_eV_per_atom": -2.547, "structure_is_by_analogy": true}, {"formula": "CaF2", "space_group": "Fm-3m", "share_of_atoms": 0.3, "formation_energy_eV_per_atom": -4.245, "structure_is_from": "the Materials Project"}], "energy_above_that_mixture_meV_per_atom": 29}, "structure": {"cell": {"a": 5.893, "c": 4.477}, "sites": [["Rb", "2e", 0, 0.5, 0.5], ["Ca", "1a", 0, 0, 0], ["Cu", "1c", 0.5, 0.5, 0], ["F", "1b", 0, 0, 0.5], ["F", "1d", 0.5, 0.5, 0.5], ["F", "4j", 0.2664, 0.2664, 0]], "relaxed_in": "r²SCAN", "before_relaxation": {"source": "a calculated one, made by putting other elements into a structure from the Materials Project or the Crystallography Open Database and relaxing it with the learned potential PET-OMat", "space_group": "P4/mmm", "cell": {"a": 6.007, "c": 4.5}, "sites": [["Rb", "2e", 0, 0.5, 0.5], ["Ca", "1a", 0, 0, 0], ["Cu", "1c", 0.5, 0.5, 0], ["F", "1b", 0, 0, 0.5], ["F", "1d", 0.5, 0.5, 0.5], ["F", "4j", 0.2653, 0.2653, 0]]}}, "notes_on_the_results": {"notes": ["The lowest orders that were compared lie within 1 meV per magnetic atom of each other, so in this method the crystal would order only below about 10 K, if at all, unless other pairs of spins couple more strongly.", "Through its 6 F, Ca shares corners with 2 Ca (Ca–F–Ca 180°) and 4 Cu. Through its 6 F, Cu shares corners with 4 Ca and 2 Cu (Cu–F–Cu 180°). That count leaves out Rb.", "The magnetic order is undecided, since the lowest states are too close to rank with confidence.", "The gap depends on the order: in r²SCAN and on the same k-points, another state, with a net moment of 1.0 μB per formula unit, has a gap that is 0.36 eV narrower.", "Without a U, the gap in r²SCAN of a compound with moments on an open d shell can be several times too narrow."]}, "run_times": {"relaxation_and_ground_state": ["r²SCAN single point, 11 runs: from 7 s (10 atoms, 175 k-points, light settings) to 33 s (20 atoms, 64 k-points, spin-polarised, light settings) on 4 vCPUs (Intel Xeon), summing to 3.7 min.", "r²SCAN single point, 2 runs (20 atoms, 192 k-points, spin-polarised): 18 to 28 s each on 16 vCPUs (Intel Xeon).", "r²SCAN relaxation (10 atoms, 175 k-points, spin-polarised, 6 steps): 15 s on 16 vCPUs (Intel Xeon).", "r²SCAN single point with band energies, 2 runs (20 atoms, 192 k-points, spin-polarised): 47 s (bands at 91 k-points) and 59 s (bands at 41 k-points) on 16 vCPUs (Intel Xeon).", "Together these used 59 vCPU-minutes."]}}